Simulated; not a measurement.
{"formula": "In", "space_group": "Cmcm", "property": "Bader charges", "method": {"name": "r²SCAN, with Bader's analysis of the density", "program": "our DFT code", "known_error": "In our tests on over 100 crystals, our DFT code's and VASP's mean charges of an element differed by 0.01 e in the median, and by about 0.3 e at most, in perchlorates, where our DFT code's match a calculation with all the electrons."}, "notes": ["A Bader charge is not an oxidation state: in a salt it's usually smaller, and in an alloy it also counts how the atoms share the space.", "Our own script averages the atoms' charges, and gives any maximum of the density on a bond between two like atoms of a non-metal or metalloid to those atoms.", "Electrons between the atoms, as in an electride, count as an atom's unless the density has a maximum there."], "caution": "The crystal's structure or ground state is in some doubt; see the notes after the results.", "values": {"mean_charges_e": {"In": 0.0}, "mean_basin_volumes_Å3": {"In": 26.7}}, "structure": {"cell": {"a": 3.966, "b": 4.94, "c": 5.442}, "sites": [["In", "4c", 0, 0.1744, 0.25]], "relaxed_in": "r²SCAN", "starting_structure": "a calculated one from the Alexandria database"}, "ground_state": {"method": "r²SCAN", "program": "our DFT code", "energy_above_hull_meV_per_atom": 9, "magnetic_order": "none"}, "notes_on_the_results": {"notes": ["The remaining notes are on the crystal's structure and ground state.", "Another structure of this formula, a measured one (COD 2100456) in space group I4/mmm, lies 8 meV per atom below the crystal."]}, "run_times": {"this_property": ["Our DFT code, r²SCAN single point with Bader charges (2 atoms, 3,888 k-points): 15 s on 4 vCPUs (AMD EPYC)."]}}